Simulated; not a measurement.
{"formula": "WFeB", "space_group": "Pnma", "property": "phonon spectrum", "method": {"name": "harmonic phonons by finite displacements in r²SCAN", "program": "The DFT code for the forces and phonopy 4.13 for the interpolation, with our own scripts for the force constants and sums", "known_error": "In our tests on crystals that r²SCAN makes magnetic metals, the highest optical frequency at Γ, without any longitudinal shift, was typically 4% from the measured one and at worst 19% (12 crystals), but it gave a stable ferromagnet (hcp Co) a large imaginary mode in two programs."}, "notes": ["The force constants are from frozen waves at 9 distinct wavevectors, on a superlattice that is at least 12 Å across.", "The electrons are smeared by 0.15 eV, which weakens any anomaly that comes from the Fermi surface.", "The sums over the modes are given whether or not the crystal survives to each temperature, and leave out anharmonicity, thermal expansion, the electrons' part and the spins' part.", "The k-points can move a metal's low modes far: in our tests a denser mesh raised one by half in one metal, and made a large imaginary one real in another.", "An instability that the Fermi surface causes between the calculated wavevectors could be missed, as could a weak one to a uniform strain.", "The Debye temperature is that of a Debye spectrum with the same mean frequency, and can lie far from the usual one, which rests on the sound waves.", "The dispersion's lines are in the reciprocal axes of the conventional cell, and run from Γ up to the wave that doubles the primitive cell. A point with * is interpolated, which is least sure for the lowest branches, and can make a real mode imaginary.", "Wavevectors q are in the reciprocal axes of the conventional cell.", "The values leave out spin–orbit coupling.", "The remaining notes are on the crystal's structure and ground state.", "r²SCAN puts the magnetic metals Cr, Fe and Co too low in energy beside many of their compounds, so one that has been made can seem unstable, most of all where that element is among its competing phases.", "r²SCAN can give a metal moments that are too large, or that the real one lacks, and can choose the wrong order."], "structure": {"cell": {"a": 5.798, "b": 3.145, "c": 6.884}, "sites": [["W", "4c", 0.0321, 0.25, 0.1695], ["Fe", "4c", 0.1398, 0.25, 0.5589], ["B", "4c", 0.2624, 0.25, 0.865]], "relaxed_in": "r²SCAN", "starting_structure": "a calculated one from the Materials Project"}, "values": {"has_imaginary_modes": false, "highest_frequency_cm-1": 625, "optical_frequencies_at_gamma_cm-1": [133, 134, 135, 138, 138, 145, 154, 163, 169, 198, 208, 247, 253, 261, 264, 265, 277, 295, 295, 321, 325, 476, 482, 492, 534, 546, 546, 550, 553, 564, 568, 568, 569], "frequencies_at_zone_boundary_cm-1": {"q = (0, 0, 1/2)": [82, 82, 90, 90, 119, 119, 139, 139, 151, 151, 159, 159, 204, 204, 245, 245, 263, 263, 271, 271, 286, 286, 325, 325, 476, 476, 510, 510, 554, 554, 557, 557, 557, 557, 569, 569], "q = (1/2, 0, 0)": [92, 92, 106, 106, 138, 138, 141, 141, 143, 143, 157, 157, 201, 201, 236, 236, 266, 266, 267, 267, 298, 298, 324, 324, 495, 495, 504, 504, 527, 527, 557, 557, 562, 562, 572, 572], "q = (1/2, 0, 1/2)": [111, 111, 116, 116, 125, 125, 131, 131, 153, 153, 160, 160, 203, 203, 236, 236, 262, 262, 283, 283, 284, 284, 325, 325, 494, 494, 510, 510, 535, 535, 556, 556, 560, 560, 569, 569], "q = (0, 1/2, 0)": [128, 128, 142, 142, 148, 148, 153, 153, 159, 159, 165, 165, 203, 203, 215, 215, 277, 277, 282, 282, 299, 299, 312, 312, 495, 495, 498, 498, 542, 542, 546, 546, 612, 612, 625, 625], "q = (0, 1/2, 1/2)": [131, 131, 142, 142, 143, 143, 151, 151, 156, 156, 169, 169, 192, 192, 230, 230, 276, 276, 281, 281, 299, 299, 313, 313, 493, 493, 498, 498, 546, 546, 547, 547, 609, 609, 625, 625], "q = (1/2, 1/2, 1/2)": [134, 134, 134, 134, 144, 144, 144, 144, 154, 154, 154, 154, 214, 214, 214, 214, 276, 276, 276, 276, 306, 306, 306, 306, 496, 496, 496, 496, 544, 544, 544, 544, 617, 617, 617, 617], "q = (1/2, 1/2, 0)": [135, 135, 135, 135, 146, 146, 146, 146, 156, 156, 156, 156, 214, 214, 214, 214, 273, 273, 273, 273, 306, 306, 306, 306, 495, 495, 495, 495, 543, 543, 543, 543, 619, 619, 619, 619]}, "dispersion_cm-1": {"(ζ, 0, 0)": {"ζ = 0": [0, 0, 0, 133, 134, 135, 138, 138, 145, 154, 163, 169, 198, 208, 247, 253, 261, 264, 265, 277, 295, 295, 321, 325, 476, 482, 492, 534, 546, 546, 550, 553, 564, 568, 568, 569], "ζ = 1/4*": [49, 61, 85, 123, 128, 135, 139, 140, 141, 154, 159, 168, 199, 206, 241, 246, 263, 265, 266, 273, 296, 296, 321, 325, 480, 488, 497, 520, 540, 543, 549, 559, 560, 564, 569, 571], "ζ = 1/2": [92, 92, 106, 106, 138, 138, 141, 141, 143, 143, 157, 157, 201, 201, 236, 236, 266, 266, 267, 267, 298, 298, 324, 324, 495, 495, 504, 504, 527, 527, 557, 557, 562, 562, 572, 572]}, "(0, ζ, 0)": {"ζ = 0": [0, 0, 0, 133, 134, 135, 138, 138, 145, 154, 163, 169, 198, 208, 247, 253, 261, 264, 265, 277, 295, 295, 321, 325, 476, 482, 492, 534, 546, 546, 550, 553, 564, 568, 568, 569], "ζ = 1/4*": [100, 103, 134, 139, 139, 139, 145, 148, 149, 155, 157, 162, 205, 217, 225, 231, 263, 266, 273, 289, 291, 300, 317, 320, 486, 488, 500, 520, 535, 540, 550, 555, 587, 590, 592, 596], "ζ = 1/2": [128, 128, 142, 142, 148, 148, 153, 153, 159, 159, 165, 165, 203, 203, 215, 215, 277, 277, 282, 282, 299, 299, 312, 312, 495, 495, 498, 498, 542, 542, 546, 546, 612, 612, 625, 625]}, "(0, 0, ζ)": {"ζ = 0": [0, 0, 0, 133, 134, 135, 138, 138, 145, 154, 163, 169, 198, 208, 247, 253, 261, 264, 265, 277, 295, 295, 321, 325, 476, 482, 492, 534, 546, 546, 550, 553, 564, 568, 568, 569], "ζ = 1/4*": [43, 48, 66, 116, 120, 137, 138, 139, 152, 153, 159, 163, 200, 207, 246, 248, 263, 263, 271, 275, 285, 293, 323, 325, 473, 480, 500, 524, 548, 549, 552, 556, 562, 564, 568, 570], "ζ = 1/2": [82, 82, 90, 90, 119, 119, 139, 139, 151, 151, 159, 159, 204, 204, 245, 245, 263, 263, 271, 271, 286, 286, 325, 325, 476, 476, 510, 510, 554, 554, 557, 557, 557, 557, 569, 569]}}, "density_of_states": {"bin_width_cm-1": 40, "percent_of_modes": [0, 1, 5, 25, 3, 10, 9, 11, 3, 0, 0, 0, 10, 11, 7, 4]}, "mean_frequency_cm-1": 316, "mean_frequency_by_element_cm-1": {"W": 151, "Fe": 267, "B": 530}, "debye_temperature_of_the_mean_frequency_K": 606, "widest_gap_cm-1": 148, "branch_groups": [{"branches": 12, "range_cm-1": [0, 169], "kinetic_energy_percent": {"W": 90}}, {"branches": 12, "range_cm-1": [192, 325], "kinetic_energy_percent": {"Fe": 88}}, {"branches": 12, "range_cm-1": [473, 625], "kinetic_energy_percent": {"B": 95}}], "zero_point_energy_meV_per_atom": 58.7, "vibrational_free_energy_meV_per_atom": {"50 K": 59, "100 K": 57, "200 K": 47, "298 K": 29, "600 K": -64, "1000 K": -244}, "vibrational_entropy_J_per_K_mol_atoms": {"50 K": 1.0, "100 K": 5.1, "200 K": 14.0, "298 K": 21.3, "600 K": 36.7, "1000 K": 49.0}, "isochoric_heat_capacity_J_per_K_mol_atoms": {"50 K": 3.0, "100 K": 9.1, "200 K": 16.5, "298 K": 20.1, "600 K": 23.5, "1000 K": 24.4}, "isochoric_specific_heat_at_298_K_J_per_g_K": 0.24, "mean_on_site_force_constant_N_per_m": {"W": 274, "Fe": 254, "B": 183}, "rms_displacement_along_one_axis_at_298_K_Å": {"W": 0.048, "Fe": 0.053, "B": 0.066}, "rms_displacement_along_one_axis_at_0_K_Å": {"W": 0.026, "Fe": 0.035, "B": 0.056}, "rms_displacement_by_axis_at_298_K_Å": {"W": {"a": 0.048, "b": 0.048, "c": 0.049}, "Fe": {"a": 0.051, "b": 0.059, "c": 0.05}, "B": {"a": 0.067, "b": 0.062, "c": 0.069}}}, "ground_state": {"method": "r²SCAN", "program": "dft", "energy_above_hull_meV_per_atom": 14, "magnetic_order": "antiferromagnetic"}, "notes_on_the_results": {"notes": ["The zone's boundary is listed only where a wave doubles the cell. The softest mode there has 78% of its kinetic energy on W and 18% on Fe, and moves the atoms mostly along a. W moves furthest.", "The forces are those of its calculated antiferromagnetic order at 0 K."]}, "run_times": {"this_property": ["r²SCAN single point, 69 runs (spin-polarised): from 49 s (12 atoms, 960 k-points) to 14 min (48 atoms, 240 k-points) on 16 vCPUs, summing to 5.8 h.", "phonopy, phonon spectrum and thermal properties from given force constants (12 atoms): 1 s on 4 vCPUs (AMD EPYC).", "phonopy, phonon density of states from given force constants (12 atoms): 2 s on 4 vCPUs (AMD EPYC).", "phonopy, phonon dispersion from given force constants (12 atoms): 1 s on 4 vCPUs (AMD EPYC).", "Together these used 92 vCPU-hours."]}}